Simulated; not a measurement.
{"formula": "Ca2Ag4Al5", "space_group": "Immm", "property": "plasma frequency and Fermi velocity", "method": {"name": "r²SCAN", "program": "The DFT code and BoltzTraP2 26.3.1", "known_error": "In our tests on 28 metals, its plasma frequencies missed the measured ones by 13% in the median and were mostly too high, most of all in the magnets Fe and FeSn, at 1.7 and 2.6 times the measured."}, "notes": ["BoltzTraP2 interpolated the bands from 407 irreducible k-points. The sums over the Fermi surface are at 300 K, without spin–orbit coupling. The plasma frequency is Drude's, unscreened. All electrons are taken to have one mean free path λ, which isn't calculated. Correlations that make electrons heavier are left out."], "values": {"plasma_frequency_eV": 3.87, "rms_fermi_velocity_1e5_m_per_s": 5.97, "resistivity_times_mean_free_path_1e-16_ohm_m2": 21.3, "lowest_plasma_frequency_eV": 3.09, "highest_plasma_frequency_eV": 4.26, "resistivity_times_mean_free_path_along_best_axis_1e-16_ohm_m2": 18.4, "resistivity_times_mean_free_path_along_worst_axis_1e-16_ohm_m2": 28.9}, "structure": {"cell": {"a": 5.39, "b": 8.853, "c": 9.346}, "sites": [["Ca", "4g", 0, 0.2371, 0], ["Ag", "8l", 0, 0.2499, 0.3318], ["Al", "2b", 0, 0.5, 0.5], ["Al", "8m", 0.2511, 0, 0.2666]], "relaxed_in": "r²SCAN", "starting_structure": "a calculated one from the Alexandria database"}, "ground_state": {"method": "r²SCAN", "program": "dft", "energy_above_hull_meV_per_atom": 61, "magnetic_order": "none"}, "notes_on_the_results": {"notes": ["The plasma frequency is 4.26 eV along a, 4.16 along b and 3.09 along c, with a root mean square of 3.87. On their own k-mesh, these sums have 0.33 states per eV and atom at the Fermi level.", "The resistivity times λ is 18.4 × 10⁻¹⁶ Ω m² along a, 19.2 along b and 28.9 along c, with a harmonic mean of 21.3."]}, "run_times": {"this_property": ["r²SCAN single point with band energies, 5 runs (11 atoms, 256 k-points): from 5 s (bands at 71 k-points) to 21 s (bands at 163 k-points) on 16 vCPUs, summing to 51 s.", "BoltzTraP2, band interpolation and Boltzmann transport, 3 runs (11 atoms): from 4 s (5 bands, 71 irreducible k-points) to 6 s (6 bands, 407 irreducible k-points) on 4 vCPUs (AMD EPYC), summing to 16 s.", "Together these used 15 vCPU-minutes."]}}